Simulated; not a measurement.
{"formula": "Ni2GeSi", "space_group": "Pmn2_1", "property": "vacancy", "of": {"defect": "Si vacancy", "charge": 0}, "method": {"name": "r²SCAN supercell, relaxed in a fixed cell", "program": "dft", "known_error": "In 25 pure metals the vacancy's energy was 0.3 eV from the measured one on average and up to 1.1 eV off; no alloy or metallic compound was checked, and of magnetic compounds only two oxides, whose O vacancies were 0.3 and 0.9 eV too high."}, "notes": ["It is in a supercell of 64 atoms that repeats every 10.3 Å.", "In the compound the chemical potential of Si is at most its element's, and wherever it is lower, the vacancy costs less by as much."], "structure": {"cell": {"a": 3.365, "b": 5.26, "c": 5.691}, "sites": [["Ni", "2a", 0, 0.2319, 0], ["Ni", "2a", 0, 0.7556, 0.1206], ["Ge", "2a", 0, 0.5643, 0.7282], ["Si", "2a", 0, 0.0655, 0.3945]], "relaxed_in": "r²SCAN", "starting_structure": "a calculated one from the Open Quantum Materials Database"}, "values": {"formation_energy_with_its_atom_put_in_its_element_eV": 1.8, "the_same_with_no_atom_moved_eV": 2.13, "element_as": "Si (space group Fd-3m)", "change_of_net_moment_muB": 0.0}, "ground_state": {"method": "r²SCAN", "program": "dft", "energy_above_hull_meV_per_atom": 36, "magnetic_order": "none"}, "notes_on_the_results": {"notes": ["Relaxing moves the nearest atoms: 6 Ni by between 0.04 Å inwards and 0.11 Å outwards.", "A learned potential (PET-OMat) gave DFT its first guess, and found no other low minimum by pushing the atoms around this vacancy."]}, "run_times": {"this_property": ["The learned potential PET-OMat, relaxations of a supercell with a vacancy (63 atoms, 1 defect position): 34 s on 16 vCPUs (AMD EPYC).", "r²SCAN relaxation in a fixed cell, 2 runs (3×3×3 k-mesh, 4 steps): 52 s (64 atoms) and 60 s (63 atoms) on 16 vCPUs (AMD EPYC).", "r²SCAN single point, 5 runs: from 12 s (8 atoms, 1,536 k-points) to 3.1 min (63 atoms, 192 k-points) on 16 vCPUs (AMD EPYC), summing to 7.1 min.", "r²SCAN single point (8 atoms, 216 k-points): 12 s on 4 vCPUs (AMD EPYC).", "Together these used 2.6 vCPU-hours.", "Its runs, timed or not, include those on the perfect crystal, but not any shared ones behind its element's energy."]}}